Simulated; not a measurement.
{"formula": "Mg2Co3Sn", "space_group": "R-3m", "property": "orbital make-up of the electronic states", "method": {"name": "r²SCAN, with Löwdin's projections of the states", "program": "our DFT code", "known_error": "In our tests on 61 crystals, our DFT code and VASP agreed within 0.05 eV on a centre and 1 point on a share nine times in ten, but another choice of orbitals often changes a share by 10 to 60% of itself, and typically moves a centre by 0.1 eV, or by 0.3 for an early metal's d and 0.7 for a metal's p."}, "notes": ["Our DFT code projects the states on free atoms' orbitals, made orthogonal by Löwdin's method, and our own script averages over energy, so counts and shares are approximate.", "A shell's centre is the mean energy of the middle 80% of its filled states, over all its element's atoms, and its marks are the means around their 10% and 90% points. Its count includes its share of the bonds, so a formally empty shell has one too.", "Energies are from the Fermi level, and states are counted down to −12 eV, or −17 for Sn 5s and Sn 5p. A shell may have gaps between its marks, so its centre is a mean and needn't be a level. Weight in a distant band can pull a mark far out, and the centre too.", "Densities of states are of both spins, and are converged to about 5%, except beside narrow peaks and in dips. Those at the Fermi level are averaged over about 0.1 eV, so beside a steep edge they take in its tail.", "The rest of the states lies in shells that aren't named, such as most elements' outer s, or in no orbital, as between the atoms. Most metals' empty p shells aren't projected on, so their neighbours' counts and shares take in part of that weight.", "These states are calculated without spin–orbit coupling, which would split Sn 5p.", "The remaining notes are on the crystal's structure and ground state.", "r²SCAN puts the magnetic metals Cr, Fe and Co too low in energy beside many of their compounds, so one that has been made can seem unstable, most of all where that element is among its competing phases.", "r²SCAN can give a metal moments that are too large, or that the real one lacks, and can choose the wrong order."], "values": {"filled_shells": {"Co 3d": {"electrons_per_atom": 7.9, "centre_eV": -2.53, "lower_mark_eV": -4.2, "upper_mark_eV": -0.9}, "Sn 5s": {"electrons_per_atom": 1.5, "centre_eV": -8.81, "lower_mark_eV": -10.1, "upper_mark_eV": -3.9}, "Sn 5p": {"electrons_per_atom": 3.6, "centre_eV": -4.12, "lower_mark_eV": -6.2, "upper_mark_eV": -1.3}}, "states_at_the_fermi_level_per_eV_per_atom": 0.35, "mean_states_per_eV_per_atom_in_ranges_from_the_fermi_level": {"−1.5 to 0 eV": 0.73, "−0.3 to 0 eV": 0.37, "0 to 0.3 eV": 0.48, "0 to 1.5 eV": 0.69}, "shares_at_the_fermi_level_percent": {"Co 3d": 52, "Sn 5p": 13, "Sn 5s": 2, "the rest": 33}, "states_at_the_fermi_level_per_eV_per_atom_of_its_element": {"Co 3d": 0.36, "Sn 5s": 0.033, "Sn 5p": 0.27}}, "structure": {"cell": {"a": 5.023, "c": 12.788}, "sites": [["Mg", "6c", 0, 0, 0.386], ["Co", "9d", 0.5, 0, 0.5], ["Sn", "3a", 0, 0, 0]], "relaxed_in": "r²SCAN", "starting_structure": "a guess, made by putting other elements into a known structure and scaling its cell"}, "ground_state": {"method": "r²SCAN", "program": "our DFT code", "energy_above_hull_meV_per_atom": 134, "magnetic_order": "ferromagnetic"}, "notes_on_the_results": {"notes": ["Within 1.5 eV of the Fermi level the density of states, per eV and atom and averaged over about 0.1 eV, is highest (1.14) at the lower end of that range. Within 1.5 eV of the Fermi level it is lowest (0.34) at −0.05 eV."]}, "run_times": {"this_property": ["Our DFT code, r²SCAN single point with density of states (6 atoms, 9×9×9 k-mesh, 16×16×16 k-mesh for the density of states, spin-polarised): 15 s on 16 vCPUs (AMD EPYC)."]}}